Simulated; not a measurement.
{"formula": "Cr2F7", "space_group": "Imma", "property": "phonon spectrum", "method": {"name": "harmonic phonons by finite displacements in r²SCAN+U", "program": "The DFT code for the forces and phonopy 4.13 for the interpolation, with our own scripts for the force constants and sums", "known_error": "In our tests of r²SCAN on magnetic insulators, mostly with a U, the highest optical frequency at Γ, without any longitudinal shift, was typically 1% from the measured one and at worst 35% (17 crystals), and the entropy, which lacks the spins' part, up to 22% too low (4)."}, "notes": ["The force constants are from frozen waves at 6 distinct wavevectors, on a superlattice that is at least 12 Å across.", "Its magnetic state has less symmetry than its space group, as has any distortion that comes with it, which can split modes, and where it makes two kinds of one named point, the softer is listed.", "The LO–TO splitting is from Born charges and ε∞ found by perturbation theory with PBEsol+U, on the crystal as relaxed in PBEsol+U, with a U of 2.8 eV on Cr, so the longitudinal modes and the highest frequency are less sure than the rest.", "The optical frequencies at Γ are without the shift of the longitudinal modes.", "The sums over the modes are given whether or not the crystal survives to each temperature, and leave out anharmonicity, thermal expansion and the spins' part.", "An instability between the calculated wavevectors could be missed, as could a weak one to a uniform strain.", "The Debye temperature is that of a Debye spectrum with the same mean frequency, and can lie far from the usual one, which rests on the sound waves.", "The dispersion's lines are in the reciprocal axes of the conventional cell, and run from Γ up to the wave that doubles the primitive cell. A point with * is interpolated, which is least sure for the lowest branches, and can make a real mode imaginary. At ζ = 0 the longitudinal modes have their shift for that direction. The moments make some equivalent directions unlike. Each line is only one of those, and its indices don't say which.", "Wavevectors q are in the reciprocal axes of the conventional cell. After ≡ comes the shortest equivalent one.", "The remaining notes are on the crystal's structure and ground state.", "In our tests on five chlorides and bromides, the gap in r²SCAN with a U was up to 1.5 eV too narrow. We have tested no fluoride, whose gap may be several eV too narrow.", "r²SCAN+U can choose the wrong magnetic order, or give one to a crystal that really has none."], "caution": "Some of these results are doubtful; see the notes after them.", "values": {"has_imaginary_modes": false, "highest_frequency_cm-1": 805, "optical_frequencies_at_gamma_cm-1": [56, 94, 101, 107, 113, 125, 131, 133, 141, 157, 173, 179, 185, 193, 210, 216, 226, 234, 242, 246, 254, 260, 265, 280, 283, 300, 311, 334, 334, 342, 350, 362, 466, 468, 485, 487, 493, 497, 507, 509, 516, 519, 527, 542, 569, 602, 638, 663, 664, 753, 764], "highest_longitudinal_frequency_at_gamma_cm-1": 805, "frequencies_at_zone_boundary_cm-1": {"q = (0, 0, 1) ≡ (0, 1, 0)": [29, 59, 88, 89, 105, 107, 112, 114, 120, 125, 144, 148, 161, 170, 173, 180, 189, 219, 222, 231, 239, 247, 249, 266, 272, 290, 294, 318, 320, 322, 335, 365, 370, 385, 388, 398, 398, 403, 422, 489, 513, 517, 519, 534, 535, 542, 591, 618, 660, 671, 675, 676, 750, 770], "q = (0, 1/2, 1/2)": [32, 58, 66, 84, 90, 94, 102, 116, 120, 126, 138, 139, 170, 174, 177, 181, 198, 204, 224, 234, 237, 243, 247, 253, 264, 273, 291, 296, 318, 322, 329, 338, 354, 376, 384, 392, 412, 467, 488, 492, 505, 514, 518, 520, 532, 543, 561, 593, 630, 649, 662, 672, 787, 790], "q = (1/2, 0, 1/2)": [44, 60, 63, 70, 87, 97, 101, 123, 134, 137, 138, 143, 158, 164, 165, 184, 192, 207, 217, 227, 237, 246, 246, 247, 276, 282, 293, 303, 330, 338, 340, 342, 367, 368, 374, 399, 409, 428, 467, 490, 490, 499, 516, 535, 535, 549, 579, 589, 639, 665, 669, 678, 777, 791], "q = (1/2, 1/2, 0)": [58, 59, 74, 76, 92, 99, 104, 106, 127, 128, 146, 156, 159, 160, 179, 183, 194, 202, 221, 226, 236, 244, 251, 268, 274, 286, 295, 300, 328, 331, 336, 342, 363, 363, 385, 402, 404, 410, 478, 494, 496, 513, 518, 523, 536, 548, 593, 597, 664, 667, 672, 679, 759, 760]}, "dispersion_cm-1": {"(ζ, 0, 0)": {"ζ = 0": [0, 0, 0, 56, 94, 107, 113, 113, 125, 131, 141, 142, 157, 173, 181, 185, 193, 210, 216, 227, 234, 242, 251, 254, 260, 265, 283, 287, 300, 311, 334, 334, 342, 350, 362, 468, 468, 485, 487, 497, 499, 509, 510, 516, 527, 538, 569, 602, 638, 663, 664, 681, 753, 764], "ζ = 1/2*": [41, 58, 76, 79, 82, 108, 112, 114, 116, 124, 140, 154, 165, 175, 178, 181, 184, 212, 221, 232, 232, 242, 253, 266, 281, 286, 288, 300, 324, 330, 337, 341, 353, 366, 372, 392, 428, 451, 456, 477, 499, 509, 517, 529, 537, 548, 595, 596, 662, 666, 667, 687, 758, 761], "ζ = 1": [29, 59, 88, 89, 105, 107, 112, 114, 120, 125, 144, 148, 161, 170, 173, 180, 189, 219, 222, 231, 239, 247, 249, 266, 272, 290, 294, 318, 320, 322, 335, 365, 370, 385, 388, 398, 398, 403, 422, 489, 513, 517, 519, 534, 535, 542, 591, 618, 660, 671, 675, 676, 750, 770]}, "(0, ζ, 0)": {"ζ = 0": [0, 0, 0, 56, 99, 101, 107, 113, 131, 133, 134, 141, 157, 173, 179, 187, 193, 212, 216, 226, 235, 242, 246, 254, 260, 269, 280, 297, 300, 311, 334, 334, 342, 350, 362, 466, 468, 487, 490, 493, 504, 507, 515, 519, 527, 542, 569, 602, 638, 663, 664, 669, 753, 768], "ζ = 1/2*": [40, 57, 63, 82, 87, 102, 106, 118, 120, 128, 140, 149, 157, 163, 175, 179, 197, 220, 225, 235, 238, 239, 251, 261, 266, 274, 288, 296, 310, 331, 334, 341, 345, 354, 365, 437, 438, 459, 460, 488, 508, 509, 519, 529, 534, 542, 583, 612, 650, 666, 669, 672, 752, 769], "ζ = 1": [29, 59, 88, 89, 105, 107, 112, 114, 120, 125, 144, 148, 161, 170, 173, 180, 189, 219, 222, 231, 239, 247, 249, 266, 272, 290, 294, 318, 320, 322, 335, 365, 370, 385, 388, 398, 398, 403, 422, 489, 513, 517, 519, 534, 535, 542, 591, 618, 660, 671, 675, 676, 750, 770]}, "(0, 0, ζ)": {"ζ = 0": [0, 0, 0, 56, 94, 103, 107, 113, 125, 131, 136, 141, 157, 173, 179, 185, 193, 210, 216, 228, 234, 242, 247, 254, 260, 265, 282, 283, 300, 311, 334, 334, 342, 350, 362, 466, 468, 485, 490, 497, 505, 508, 509, 516, 527, 542, 568, 569, 602, 638, 663, 664, 764, 805], "ζ = 1/2*": [42, 47, 67, 75, 95, 102, 107, 114, 119, 130, 131, 151, 165, 170, 171, 185, 187, 222, 224, 231, 233, 248, 248, 263, 265, 273, 289, 291, 307, 330, 335, 338, 349, 352, 365, 432, 445, 453, 468, 494, 501, 513, 515, 527, 533, 542, 566, 581, 631, 650, 664, 670, 780, 797], "ζ = 1": [29, 59, 88, 89, 105, 107, 112, 114, 120, 125, 144, 148, 161, 170, 173, 180, 189, 219, 222, 231, 239, 247, 249, 266, 272, 290, 294, 318, 320, 322, 335, 365, 370, 385, 388, 398, 398, 403, 422, 489, 513, 517, 519, 534, 535, 542, 591, 618, 660, 671, 675, 676, 750, 770]}}, "density_of_states": {"bin_width_cm-1": 50, "percent_of_modes": [2, 8, 12, 10, 10, 10, 9, 6, 4, 5, 10, 3, 2, 6, 0, 4, 0]}, "mean_frequency_cm-1": 334, "mean_frequency_by_element_cm-1": {"Cr": 351, "F": 329}, "debye_temperature_of_the_mean_frequency_K": 640, "widest_gap_cm-1": 62, "branch_groups": [{"branches": 46, "range_cm-1": [0, 549], "kinetic_energy_percent": {"F": 77, "Cr": 23}}, {"branches": 6, "range_cm-1": [561, 688], "kinetic_energy_percent": {"F": 89, "Cr": 11}}, {"branches": 2, "range_cm-1": [750, 805], "kinetic_energy_percent": {"F": 56, "Cr": 44}}], "zero_point_energy_meV_per_atom": 62.1, "vibrational_free_energy_meV_per_atom": {"50 K": 62, "100 K": 60, "200 K": 49, "298 K": 31, "600 K": -63, "1000 K": -242}, "vibrational_entropy_J_per_K_mol_atoms": {"50 K": 1.9, "100 K": 6.0, "200 K": 14.5, "298 K": 21.6, "600 K": 36.8, "1000 K": 49.0}, "isochoric_heat_capacity_J_per_K_mol_atoms": {"50 K": 3.6, "100 K": 8.7, "200 K": 15.9, "298 K": 19.6, "600 K": 23.3, "1000 K": 24.3}, "isochoric_specific_heat_at_298_K_J_per_g_K": 0.744, "mean_on_site_force_constant_N_per_m": {"Cr": 506, "F": 164}, "rms_displacement_along_one_axis_at_298_K_Å": {"Cr": 0.095, "F": 0.135}, "rms_displacement_along_one_axis_at_0_K_Å": {"Cr": 0.041, "F": 0.066}, "rms_displacement_by_axis_at_298_K_Å": {"Cr": {"a": 0.077, "b": 0.083, "c": 0.118}, "F": {"a": 0.126, "b": 0.136, "c": 0.143}}}, "structure": {"cell": {"a": 7.162, "b": 10.532, "c": 6.381}, "sites": [["Cr", "4a", 0, 0, 0], ["Cr", "4c", 0.25, 0.25, 0.25], ["F", "4e", 0, 0.25, 0.3508], ["F", "8h", 0, 0.0372, 0.7345], ["F", "16j", 0.1863, 0.1235, 0.047]], "relaxed_in": "r²SCAN+U (U = 1 eV on Cr)", "starting_structure": "a guess, made by putting other elements into another crystal's structure, and relaxing or resizing it with learned potentials"}, "ground_state": {"method": "r²SCAN+U", "program": "dft", "energy_above_hull_meV_per_atom": 26, "magnetic_order": "antiferromagnetic"}, "notes_on_the_results": {"notes": ["The zone's boundary is listed only where a wave doubles the cell. The softest mode there has 68% of its kinetic energy on F and 32% on Cr.", "The forces are those of its calculated antiferromagnetic order at 0 K.", "Its d or f orbitals are ordered, and how its modes split depends on which of their states the search found.", "The remaining notes are on the crystal's structure and ground state.", "Another structure of this formula, one built by analogy with a form of Mn₂F₇, in space group P2_1, lies 19 meV per atom below the crystal."]}, "run_times": {"this_property": ["r²SCAN+U single point, 254 runs (spin-polarised): from 46 s (36 atoms, 64 k-points) to 3.4 min (72 atoms, 32 k-points) on 16 vCPUs, summing to 8.5 h.", "PBEsol+U single point, 2 runs (36 atoms, 24 k-points, spin-polarised): 40 to 48 s each on 4 vCPUs (AMD EPYC).", "PBEsol+U single point (36 atoms, 96 k-points, spin-polarised): 40 s on 16 vCPUs (AMD EPYC).", "PBEsol+U search for the lowest filling of the orbitals (36 atoms, 6 k-points, spin-polarised, light settings): 6.3 min on 4 vCPUs (AMD EPYC).", "PBEsol+U relaxation, 2 runs (36 atoms, spin-polarised): 35 s (72 k-points, 2 steps) and 76 s (36 k-points, 9 steps) on 16 vCPUs.", "PBEsol+U single point with band energies, 2 runs (36 atoms, 72 k-points, spin-polarised): 33 s (bands at 16 k-points) and 67 s (bands at 73 k-points) on 16 vCPUs (AMD EPYC).", "PBEsol+U DFPT permittivity and Born charges with their ground state (36 atoms, 75 k-points, 144-point k-mesh for the field's response in a reduced basis, spin-polarised): 9.6 min on 32 vCPUs (AMD EPYC).", "phonopy, phonon spectrum and thermal properties from given force constants (18 atoms): 6 s on 4 vCPUs (AMD EPYC).", "phonopy, phonon density of states from given force constants (18 atoms): 3 s on 4 vCPUs (AMD EPYC).", "phonopy, phonon dispersion from given force constants (18 atoms): 2 s on 4 vCPUs (AMD EPYC).", "Together these used 142 vCPU-hours."]}}